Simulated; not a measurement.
{"formula": "CaAlSi", "space_group": "I4_1md", "property": "relaxed structure and formation energy", "method": {"name": "r²SCAN", "program": "dft", "known_error": "On alloys and other crystals with few anions or none in our tests, it missed measured formation enthalpies by 0.05 eV per atom and volumes by 1.5% on average. Its competing phases and elements may have used any of our builds. Put on one zero, their energies agreed within 0.13 meV per atom in nine of ten, but about one magnetic run in fifty ended in another state."}, "notes": ["A learned potential took the relaxation's first steps, and DFT finished it. No distortion of lower symmetry was looked for, except any that an order of spins or orbitals brings, so the crystal may be unstable against one.", "The hull is built from a list of measured and predicted phases of these elements, in the same method. Most of those were relaxed by a learned potential and then loosely by DFT, which in a few left the potential's cell as it was.", "The states at the Fermi level are averaged over about 0.1 eV.", "The formation energy is relative to fcc Ca, fcc Al and diamond Si."], "structure": {"cell": {"a": 4.247, "c": 14.644}, "sites": [["Ca", "4a", 0, 0, 0], ["Al", "4a", 0, 0, 0.4174], ["Si", "4a", 0, 0, 0.5831]], "relaxed_in": "r²SCAN", "before_relaxation": {"source": "a calculated one from the Alexandria database", "space_group": "I4_1md", "cell": {"a": 4.251, "c": 14.689}, "sites": [["Ca", "4a", 0, 0, 0], ["Al", "4a", 0, 0, 0.4173], ["Si", "4a", 0, 0, 0.583]]}}, "values": {"formation_energy_eV_per_atom": -0.432, "energy_above_hull_meV_per_atom": 12, "cohesive_energy_eV_per_atom": 3.88, "band_gap_eV": 0.0, "states_at_fermi_level_per_eV_per_atom": 0.35, "unenhanced_sommerfeld_coefficient_mJ_per_K2_per_mol_of_atoms": 0.82, "density_g_per_cm3": 2.39, "volume_Å3_per_atom": 22.02, "magnetic_order": "none", "dimensions_of_bonding": 3, "is_polar": true, "nearest_neighbours_Å": {"Al–Si": 2.43, "Ca–Al": 3.24}, "neighbours": {"Ca": "6 Al at 3.24 Å and 6 Si at 3.24 Å", "Al": "3 Si (1 at 2.43 and 2 at 2.46 Å) and 6 Ca at 3.24 Å", "Si": "3 Al (1 at 2.43 and 2 at 2.46 Å) and 6 Ca at 3.24 Å"}, "lowest_mixture_of_other_formulas": [{"formula": "CaAl2Si2", "space_group": "P-3m1", "share_of_atoms": 0.417, "formation_energy_eV_per_atom": -0.356, "structure_is_from": "the Materials Project"}, {"formula": "CaSi", "space_group": "Cmcm", "share_of_atoms": 0.333, "formation_energy_eV_per_atom": -0.609, "structure_is_from": "the Materials Project"}, {"formula": "CaAl2", "space_group": "Fd-3m", "share_of_atoms": 0.25, "formation_energy_eV_per_atom": -0.363, "structure_is_from": "the Materials Project"}], "energy_above_that_mixture_meV_per_atom": 10}, "measured": ["Measured on CaAlSi (phase not stated): band gap 0 eV (a metal, no gap).", "Measured on CaAlSi (P-6m2): band gap 0 eV (a metal, no gap)."], "notes_on_the_results": {"notes": ["The crystal lies 12 meV per atom above another structure of this formula, one from the Materials Project in space group P-6m2. That structure has a formation energy of −0.445 eV per atom and 22.4 Å³ per atom, and is listed with 3 atoms in its primitive cell. On its own mesh of k-points, that structure's gap is zero in r²SCAN.", "No moments survive from a start with parallel spins."]}, "run_times": {"relaxation_and_ground_state": ["The learned potential PET-MAD, first guess at the structure, which DFT may not use (6 atoms): 7 s on 4 vCPUs (AMD EPYC).", "r²SCAN single point, 4 runs (6 atoms): from 5 s (243 k-points, light settings) to 16 s (800 k-points) on 4 vCPUs (Intel Xeon), summing to 41 s.", "r²SCAN relaxation (6 atoms, 400 k-points, 5 steps): 18 s on 4 vCPUs (Intel Xeon).", "r²SCAN single point with band energies (6 atoms, 400 k-points, bands at 172 k-points): 16 s on 4 vCPUs (Intel Xeon).", "Together these used 5.5 vCPU-minutes."]}}